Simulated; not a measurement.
{"formula": "CsKPtF6", "space_group": "P-31c", "property": "orbital make-up of the electronic states", "method": {"name": "r²SCAN, with Löwdin's projections of the states", "program": "our DFT code", "known_error": "In our tests on 61 crystals, our DFT code and VASP agreed within 0.05 eV on a centre and 1 point on a share nine times in ten, but another choice of orbitals often changes a share by 10 to 60% of itself, and typically moves a centre by 0.1 eV, or by 0.3 for an early metal's d and 0.7 for a metal's p."}, "notes": ["Our DFT code projects the states on free atoms' orbitals, made orthogonal by Löwdin's method, and our own script averages over energy, so counts and shares are approximate.", "A shell's centre is the mean energy of the middle 80% of its filled states, over all its element's atoms, and its marks are the means around their 10% and 90% points. Its count includes its share of the bonds, so a formally empty shell has one too.", "What a shell has below the lowest energy that is counted, as in the 2s bands of N, O and F, is left out, so its count can be short.", "Energies are from the valence-band top, and states are counted down to −12 eV, or −17 for Cs 5p and K 3p. A shell may have gaps between its marks, so its centre is a mean and needn't be a level. Weight in a distant band can pull a mark far out, and the centre too.", "The shares of the highest filled and the lowest empty state are means over any states that are degenerate with them. Those within 0.3 eV can differ, since a flatter band nearby can outweigh that state.", "The rest of the states lies in shells that aren't named, such as most elements' outer s, or in no orbital, as between the atoms. Most metals' empty p shells aren't projected on, so their neighbours' counts and shares take in part of that weight.", "The empty d shell of Cs isn't projected on, so the other atoms' shares take in part of that weight.", "These states are calculated without spin–orbit coupling, which would split Cs 5p and Pt 5d.", "The remaining notes are on the crystal's structure and ground state.", "In our tests on compounds of Rh, Ir, Pd, Pt or Au with oxygen or a halogen, the gap in r²SCAN was typically 30 to 50% narrower than HSE06's, which may itself be too wide.", "With spin–orbit coupling a gap in r²SCAN is usually too narrow, so it needn't be nearer the real one than the gap without."], "values": {"filled_shells": {"Cs 5p": {"electrons_per_atom": 6.0, "centre_eV": -5.76, "lower_mark_eV": -6.3, "upper_mark_eV": -4.5}, "K 3p": {"electrons_per_atom": 6.0, "centre_eV": -10.99, "lower_mark_eV": -11.1, "upper_mark_eV": -11.0}, "Pt 5d": {"electrons_per_atom": 7.4, "centre_eV": -2.94, "lower_mark_eV": -6.1, "upper_mark_eV": 0.0}, "F 2p": {"electrons_per_atom": 5.6, "centre_eV": -3.16, "lower_mark_eV": -5.5, "upper_mark_eV": -1.4}}, "shares_within_0.3_eV_of_the_valence_band_top_percent": {"Pt 5d": 54, "F 2p": 44, "the rest": 2}, "shares_within_0.3_eV_of_the_conduction_band_bottom_percent": {"Pt 5d": 55, "F 2p": 39, "the rest": 6}, "shares_of_the_highest_filled_state_percent": {"Pt 5d": 54, "F 2p": 45, "the rest": 2}, "shares_of_the_lowest_empty_state_percent": {"Pt 5d": 56, "F 2p": 38, "the rest": 6}}, "structure": {"cell": {"a": 6.345, "c": 11.461}, "sites": [["Cs", "2b", 0, 0, 0], ["K", "2c", "1/3", "2/3", 0.25], ["Pt", "2d", "2/3", "1/3", 0.25], ["F", "12i", 0.0798, 0.4154, 0.6533]], "relaxed_in": "r²SCAN", "starting_structure": "a calculated one from the Alexandria database"}, "ground_state": {"method": "r²SCAN", "program": "our DFT code", "energy_above_hull_meV_per_atom": 48, "magnetic_order": "none"}, "notes_on_the_results": {"notes": ["The highest energy at which Cs 5p holds most of the states is −5.35 eV, with no empty range between that and the next filled states. The highest energy at which K 3p holds most of the states is −10.95 eV, and the next band begins 4.50 eV above that."]}, "run_times": {"this_property": ["Our DFT code, r²SCAN single point with density of states (18 atoms, 75 k-points, 500-point k-mesh for the density of states): 33 s on 16 vCPUs (Intel Xeon)."]}}